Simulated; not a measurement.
{"series": "Wet etching of TaO(OH)₂–OTaO(OH)₂, with no further water molecules", "what_changes": "the etchant", "about": "These values are gathered from the members' own records, and the series may have further members that aren't given here. A pair of members is compared in the methods that have both. The methods disagree on it if two put it in opposite orders, each by more than any stated margin, and it's otherwise too close to tell if one is within that margin. Signs are counted likewise. A percentage is null where the mean size is within the margin. Agreement between methods doesn't show that they're right.", "quantities": [{"quantity": "the free-energy barrier at 25 °C, in kJ/mol, as the largest rise from the separate reactants, their complex or an intermediate", "methods_and_checks": ["Each cluster is a free molecule, whose name gives the bond that breaks after a dash, or as atoms 1 and 2 of its SMILES, and one step's rate isn't a film's etch rate. The functionals' values are def2-TZVPD single points by PySCF 2.15.1, in SMD water unless another continuum is named, on B3LYP-D4's structures, which a learned potential proposed, and with B3LYP-D4's vibrations. Any CCSD(T) is Psi4 1.11's DLPNO, with MP2's correction to the basis limit and ωB97M-V's solvation. The separate reactants are the cluster alone, and the etchant with its waters, each at 1 mol/L but for water, which is pure. Every method's barrier is along the path whose top is the lowest found by ωB97M-V, though it may start from a minimum beside that path, and every method's highest free energy is on that same path, which needn't be the lowest by the other methods. These calculations missed their check against measurements. ωB97M-V's barriers are 13 kJ/mol (17%) off on average for molecules in water, and order 49 of 53 clearly different pairs rightly, but its differences are about as far off as the measured ones are large. Against films' etch rates it's 27 kJ/mol (30%) off for Si, Ge and their compounds, and 44 (54%) too low for metals' oxides. It orders only 24 of 35 clear pairs of films rightly, and wrongly makes nitride faster than silica in dilute HF, and Ge slower than Si in H₂O₂.", "A metal starts with at most four neighbours here, fewer than it has in many solids, and so may react far more easily than its film. Its levels include its uptake of water, which is taken to be fast, so they aren't like for like with a nonmetal's. It can take up only the case's own few waters, which it shares with any second metal, so it may still have too few.", {"for": ["OH⁻", "H₃O⁺ (hydrolysis)", "F⁻", "HF₂⁻"], "about": "The continuum alone hydrates a small ion too weakly, so with few waters the separate reactants lie too high, by tens of kJ/mol where there are none, and the levels above them are too low. The barrier can still be much higher, with so little water to carry a proton or hydrate the group that leaves."}, {"for": ["OH⁻", "H₃O⁺ (hydrolysis)"], "about": "Water's own path also runs in such a bath, so a barrier above water's doesn't mean that this etchant slows the step."}], "members": [{"member": "water", "note": "Hydrolysis.", "ωB97M-V": 47.3, "PBE0-D3(BJ)": 44.3, "r²SCAN-D4": 46.3, "LC-ωPBE-D3(BJ)": 48.6, "ωB97M-V in C-PCM": 54.8}, {"member": "OH⁻", "note": "Hydrolysis. Its record lists a doubt.", "ωB97M-V": 68.5, "PBE0-D3(BJ)": 61.5, "r²SCAN-D4": 60.9, "LC-ωPBE-D3(BJ)": 71.8, "ωB97M-V in C-PCM": 91.8}, {"member": "H₃O⁺ (hydrolysis)", "note": "Hydrolysis.", "ωB97M-V": 59.3, "PBE0-D3(BJ)": 55.8, "r²SCAN-D4": 56.8, "LC-ωPBE-D3(BJ)": 60.8, "ωB97M-V in C-PCM": 108.5}, {"member": "HF", "note": "Binding first.", "ωB97M-V": 71.3, "PBE0-D3(BJ)": 63.2, "r²SCAN-D4": 67.4, "LC-ωPBE-D3(BJ)": 72.2, "ωB97M-V in C-PCM": 87.0}, {"member": "F⁻", "note": "Binding first.", "ωB97M-V": 82.9, "PBE0-D3(BJ)": 72.6, "r²SCAN-D4": 74.5, "LC-ωPBE-D3(BJ)": 83.0, "ωB97M-V in C-PCM": 104.1}, {"member": "HF₂⁻", "note": "Binding first. Its record lists a doubt.", "ωB97M-V": 51.8, "PBE0-D3(BJ)": 44.1, "r²SCAN-D4": 48.4, "LC-ωPBE-D3(BJ)": 48.8, "ωB97M-V in C-PCM": 64.9}, {"member": "H₃PO₄", "note": "Binding first.", "ωB97M-V": 64.8, "PBE0-D3(BJ)": 61.5, "r²SCAN-D4": 61.6, "LC-ωPBE-D3(BJ)": 67.5, "ωB97M-V in C-PCM": 88.5}], "agreement": {"margin": 4.0, "all methods": {"on_each_member's_sign": {"agree": 7, "disagree": 0}, "on_each_pair's_order": {"agree": 13, "disagree": 5, "too_close_to_tell": 3}}, "PBE0-D3(BJ) against ωB97M-V": {"on_each_member's_sign": {"agree": 7, "disagree": 0}, "on_each_pair's_order": {"agree": 17, "disagree": 0, "too_close_to_tell": 4}, "mean_difference": -6.13, "mean_absolute_difference_as_percent_of_the_mean_size": 9.6, "mean_absolute_difference_in_changes_between_members_as_percent_of_their_mean_size": 23.0}, "r²SCAN-D4 against ωB97M-V": {"on_each_member's_sign": {"agree": 7, "disagree": 0}, "on_each_pair's_order": {"agree": 18, "disagree": 0, "too_close_to_tell": 3}, "mean_difference": -4.29, "mean_absolute_difference_as_percent_of_the_mean_size": 6.7, "mean_absolute_difference_in_changes_between_members_as_percent_of_their_mean_size": 21.4}, "LC-ωPBE-D3(BJ) against ωB97M-V": {"on_each_member's_sign": {"agree": 7, "disagree": 0}, "on_each_pair's_order": {"agree": 18, "disagree": 0, "too_close_to_tell": 3}, "mean_difference": 0.971, "mean_absolute_difference_as_percent_of_the_mean_size": 2.9, "mean_absolute_difference_in_changes_between_members_as_percent_of_their_mean_size": 15.9}, "ωB97M-V in C-PCM against ωB97M-V": {"on_each_member's_sign": {"agree": 7, "disagree": 0}, "on_each_pair's_order": {"agree": 14, "disagree": 4, "too_close_to_tell": 3}, "mean_difference": 22.0, "mean_absolute_difference_as_percent_of_the_mean_size": 34.5, "mean_absolute_difference_in_changes_between_members_as_percent_of_their_mean_size": 99.3}}}, {"quantity": "the path's highest free energy above the separate reactants at 25 °C, in kJ/mol", "methods_and_checks": ["Each cluster is a free molecule, whose name gives the bond that breaks after a dash, or as atoms 1 and 2 of its SMILES, and one step's rate isn't a film's etch rate. The functionals' values are def2-TZVPD single points by PySCF 2.15.1, in SMD water unless another continuum is named, on B3LYP-D4's structures, which a learned potential proposed, and with B3LYP-D4's vibrations. Any CCSD(T) is Psi4 1.11's DLPNO, with MP2's correction to the basis limit and ωB97M-V's solvation. The separate reactants are the cluster alone, and the etchant with its waters, each at 1 mol/L but for water, which is pure. Every method's barrier is along the path whose top is the lowest found by ωB97M-V, though it may start from a minimum beside that path, and every method's highest free energy is on that same path, which needn't be the lowest by the other methods. These calculations missed their check against measurements. ωB97M-V's barriers are 13 kJ/mol (17%) off on average for molecules in water, and order 49 of 53 clearly different pairs rightly, but its differences are about as far off as the measured ones are large. Against films' etch rates it's 27 kJ/mol (30%) off for Si, Ge and their compounds, and 44 (54%) too low for metals' oxides. It orders only 24 of 35 clear pairs of films rightly, and wrongly makes nitride faster than silica in dilute HF, and Ge slower than Si in H₂O₂.", "A metal starts with at most four neighbours here, fewer than it has in many solids, and so may react far more easily than its film. Its levels include its uptake of water, which is taken to be fast, so they aren't like for like with a nonmetal's. It can take up only the case's own few waters, which it shares with any second metal, so it may still have too few.", {"for": ["OH⁻", "H₃O⁺ (hydrolysis)", "F⁻", "HF₂⁻"], "about": "The continuum alone hydrates a small ion too weakly, so with few waters the separate reactants lie too high, by tens of kJ/mol where there are none, and the levels above them are too low. The barrier can still be much higher, with so little water to carry a proton or hydrate the group that leaves."}, {"for": ["OH⁻", "H₃O⁺ (hydrolysis)"], "about": "Water's own path also runs in such a bath, so a barrier above water's doesn't mean that this etchant slows the step."}], "members": [{"member": "water", "ωB97M-V": 33.8, "PBE0-D3(BJ)": 34.3, "r²SCAN-D4": 29.7, "LC-ωPBE-D3(BJ)": 37.0, "ωB97M-V in C-PCM": 32.1}, {"member": "OH⁻", "ωB97M-V": -56.0, "PBE0-D3(BJ)": -59.0, "r²SCAN-D4": -68.8, "LC-ωPBE-D3(BJ)": -50.2, "ωB97M-V in C-PCM": -83.5}, {"member": "H₃O⁺ (hydrolysis)", "ωB97M-V": -10.6, "PBE0-D3(BJ)": -10.0, "r²SCAN-D4": -11.3, "LC-ωPBE-D3(BJ)": -11.0, "ωB97M-V in C-PCM": 16.3}, {"member": "HF", "ωB97M-V": 1.7, "PBE0-D3(BJ)": 1.4, "r²SCAN-D4": -5.8, "LC-ωPBE-D3(BJ)": 2.3, "ωB97M-V in C-PCM": 8.3}, {"member": "F⁻", "ωB97M-V": -37.1, "PBE0-D3(BJ)": -42.1, "r²SCAN-D4": -54.1, "LC-ωPBE-D3(BJ)": -30.7, "ωB97M-V in C-PCM": -34.4}, {"member": "HF₂⁻", "ωB97M-V": 9.9, "PBE0-D3(BJ)": 8.6, "r²SCAN-D4": 0.8, "LC-ωPBE-D3(BJ)": 16.1, "ωB97M-V in C-PCM": 0.9}, {"member": "H₃PO₄", "ωB97M-V": -10.7, "PBE0-D3(BJ)": -13.3, "r²SCAN-D4": -19.3, "LC-ωPBE-D3(BJ)": -14.5, "ωB97M-V in C-PCM": -3.4}], "agreement": {"margin": 4.0, "all methods": {"on_each_member's_sign": {"agree": 3, "disagree": 2, "too_close_to_tell": 2}, "on_each_pair's_order": {"agree": 17, "disagree": 3, "too_close_to_tell": 1}}, "PBE0-D3(BJ) against ωB97M-V": {"on_each_member's_sign": {"agree": 6, "disagree": 0, "too_close_to_tell": 1}, "on_each_pair's_order": {"agree": 20, "disagree": 0, "too_close_to_tell": 1}, "mean_difference": -1.59, "mean_absolute_difference_as_percent_of_the_mean_size": 8.3, "mean_absolute_difference_in_changes_between_members_as_percent_of_their_mean_size": 6.9}, "r²SCAN-D4 against ωB97M-V": {"on_each_member's_sign": {"agree": 5, "disagree": 0, "too_close_to_tell": 2}, "on_each_pair's_order": {"agree": 20, "disagree": 0, "too_close_to_tell": 1}, "mean_difference": -8.54, "mean_absolute_difference_as_percent_of_the_mean_size": 37.4, "mean_absolute_difference_in_changes_between_members_as_percent_of_their_mean_size": 18.1}, "LC-ωPBE-D3(BJ) against ωB97M-V": {"on_each_member's_sign": {"agree": 6, "disagree": 0, "too_close_to_tell": 1}, "on_each_pair's_order": {"agree": 20, "disagree": 0, "too_close_to_tell": 1}, "mean_difference": 2.57, "mean_absolute_difference_as_percent_of_the_mean_size": 16.5, "mean_absolute_difference_in_changes_between_members_as_percent_of_their_mean_size": 13.0}, "ωB97M-V in C-PCM against ωB97M-V": {"on_each_member's_sign": {"agree": 3, "disagree": 1, "too_close_to_tell": 3}, "on_each_pair's_order": {"agree": 17, "disagree": 3, "too_close_to_tell": 1}, "mean_difference": 0.757, "mean_absolute_difference_as_percent_of_the_mean_size": 51.1, "mean_absolute_difference_in_changes_between_members_as_percent_of_their_mean_size": 54.3}}}, {"quantity": "the free energy of the whole reaction with the neutral reagent, between separate molecules with no explicit water at 25 °C, in kJ/mol", "methods_and_checks": ["Each cluster is a free molecule, whose name gives the bond that breaks after a dash, or as atoms 1 and 2 of its SMILES, and one step's rate isn't a film's etch rate. The functionals' values are def2-TZVPD single points by PySCF 2.15.1, in SMD water unless another continuum is named, on B3LYP-D4's structures, which a learned potential proposed, and with B3LYP-D4's vibrations. Any CCSD(T) is Psi4 1.11's DLPNO, with MP2's correction to the basis limit and ωB97M-V's solvation. The separate reactants are the cluster alone, and the etchant with its waters, each at 1 mol/L but for water, which is pure.", "Against eight measured equilibria, ωB97M-V's net reactions are 28 kJ/mol (109%) too favourable for the four in which HF replaces a borate's OH, and 6 (47%) off on average for the rest.", {"for": ["HF"], "about": "Against the NBS tables (Wagman et al., J. Phys. Chem. Ref. Data 11, Suppl. 2, 1982), ωB97M-V in SMD hydrates a lone HF 14 kJ/mol (43%) too weakly, and a water 4 kJ/mol (16%) too strongly, which by itself makes the side with HF too high."}], "members": [{"member": "water", "ωB97M-V": 5.1, "PBE0-D3(BJ)": 6.6, "r²SCAN-D4": 5.2, "LC-ωPBE-D3(BJ)": 6.6, "CCSD(T)": 13.6, "ωB97M-V in C-PCM": 5.5}, {"member": "HF", "ωB97M-V": -27.2, "PBE0-D3(BJ)": -24.6, "r²SCAN-D4": -29.8, "LC-ωPBE-D3(BJ)": -27.6, "CCSD(T)": -17.4, "ωB97M-V in C-PCM": -20.1}, {"member": "H₃PO₄", "ωB97M-V": 1.4, "PBE0-D3(BJ)": 2.4, "r²SCAN-D4": 3.5, "LC-ωPBE-D3(BJ)": 0.1, "CCSD(T)": 5.4, "ωB97M-V in C-PCM": 9.5}], "agreement": {"margin": 4.0, "all methods": {"on_each_member's_sign": {"agree": 2, "disagree": 0, "too_close_to_tell": 1}, "on_each_pair's_order": {"agree": 2, "disagree": 0, "too_close_to_tell": 1}}, "PBE0-D3(BJ) against ωB97M-V": {"on_each_member's_sign": {"agree": 2, "disagree": 0, "too_close_to_tell": 1}, "on_each_pair's_order": {"agree": 2, "disagree": 0, "too_close_to_tell": 1}, "mean_difference": 1.7, "mean_absolute_difference_as_percent_of_the_mean_size": 15.1, "mean_absolute_difference_in_changes_between_members_as_percent_of_their_mean_size": 5.0}, "r²SCAN-D4 against ωB97M-V": {"on_each_member's_sign": {"agree": 2, "disagree": 0, "too_close_to_tell": 1}, "on_each_pair's_order": {"agree": 2, "disagree": 0, "too_close_to_tell": 1}, "mean_difference": -0.133, "mean_absolute_difference_as_percent_of_the_mean_size": 14.2, "mean_absolute_difference_in_changes_between_members_as_percent_of_their_mean_size": 14.6}, "LC-ωPBE-D3(BJ) against ωB97M-V": {"on_each_member's_sign": {"agree": 2, "disagree": 0, "too_close_to_tell": 1}, "on_each_pair's_order": {"agree": 2, "disagree": 0, "too_close_to_tell": 1}, "mean_difference": -0.0667, "mean_absolute_difference_as_percent_of_the_mean_size": 9.5, "mean_absolute_difference_in_changes_between_members_as_percent_of_their_mean_size": 8.7}, "CCSD(T) against ωB97M-V": {"on_each_member's_sign": {"agree": 2, "disagree": 0, "too_close_to_tell": 1}, "on_each_pair's_order": {"agree": 2, "disagree": 0, "too_close_to_tell": 1}, "mean_difference": 7.43, "mean_absolute_difference_as_percent_of_the_mean_size": 66.2, "mean_absolute_difference_in_changes_between_members_as_percent_of_their_mean_size": 18.0}, "ωB97M-V in C-PCM against ωB97M-V": {"on_each_member's_sign": {"agree": 2, "disagree": 0, "too_close_to_tell": 1}, "on_each_pair's_order": {"agree": 2, "disagree": 0, "too_close_to_tell": 1}, "mean_difference": 5.2, "mean_absolute_difference_as_percent_of_the_mean_size": 46.3, "mean_absolute_difference_in_changes_between_members_as_percent_of_their_mean_size": 23.8}}}]}